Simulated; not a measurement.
{"material": "amorphous SiO₂/largely crystalline HfO₂ with an oxide layer of 50% Na and 50% Nb", "family": "dipole layers between amorphous silica and largely crystalline hafnia", "design": {"dopant": "Na", "codopant": "Nb", "share": 50}, "added_cations_1e14_per_cm2": {"Na": 3.63, "Nb": 3.63}, "method": "Learned potentials made this structure. NEP89 quenched the two films, and PET-MAD relaxed them, and then, with every mass set to 25 u, melted the middle of the stack at 5000 K, held it at 3200 K for 4.5 ps, cooled it to 1400 K in 9 ps and then to 100 K, and relaxed it. r²SCAN at 500 eV (PAW, Γ point, dipole correction) then relaxed it for up to 12 steps, towards 0.12 eV/Å. Atoms tagged 0 stayed where the potentials put them, and those tagged 2 moved as one body. The undoped stacks' and crystalline oxides' values were calculated beforehand in the DFT code, with the same PAW files. A threshold shift is the vacuum step of a blank, which is the same stack with a layer of HfO₂, less this stack's.", "check_against_measurements": "This method missed its check: for six elements, differences between mean shifts were 0.32 V off, where 0.25 was allowed and predicting no change gives 0.44. That supports a large change's direction, and not its size. The other quantities are unchecked. No measured shift was compared for Na. No measured shift was compared for Nb.", "limits": "There is no silicon channel, gate metal or fixed charge, and the layer was put at the interface by hand. The potentials have no explicit long-range electrostatics. PET-MAD's energies favour large dipoles more than r²SCAN's do, so it probably exaggerates differences between layers. The slab's free faces can set its gap. The melt's height is fixed by an assumed volume for each oxide, which the added thickness mostly repeats.", "note": "This is one small glass. Its step scatters from glass to glass by 0.6 to 1.2 V, depending on the layer, so only the mean of many is a prediction. A state's shares are as the DFT code divides it among the atoms, and another division would give other shares.", "zero_of_the_shifts": "The blank only adds HfO₂ to HfO₂, which should shift nothing, yet its vacuum step lies 0.26 ± 0.05 V from that of the stack with no layer, for an unknown cause. So the zero of these shifts is unsure by about that much, and those from the blank were mostly more negative than the measured ones.", "threshold_shift_of_all_cells_V": {"mean": -1.181, "standard_error": 0.086, "cells": 126, "mean_from_the_stack_with_no_layer": -0.92}, "r2SCAN": {"vacuum_step_hafnia_less_silica_eV": -0.788, "slab_gap_eV": 3.448, "highest_filled_state_shares": {"O": 0.94, "Si": 0.05, "Hf": 0.0, "Na": 0.01, "Nb": 0.0}, "lowest_empty_state_shares": {"O": 0.36, "Si": 0.01, "Hf": 0.1, "Na": 0.0, "Nb": 0.53}, "threshold_shift_V": -1.107, "largest_force_left_eV_per_angstrom": 0.101, "dopants": {"Na": {"effective_coordination_number": 4.02, "oxygen_bond_angstrom": 2.37, "share_of_its_oxygens_on_Si": 0.77, "share_of_its_oxygens_on_Hf": 0.15}, "Nb": {"effective_coordination_number": 4.17, "oxygen_bond_angstrom": 1.883, "share_of_its_oxygens_on_Si": 0.28, "share_of_its_oxygens_on_Hf": 0.67}}, "Si_O_Si_bridges": 43, "oxygens_on_one_Si": 10, "O_O_bonds": 0}, "structure_from_the_learned_potentials": {"cell_angstrom": [10.5, 10.5, 29.0], "elements": "O O O O Si Si O Si Si Si Si O O Si O O O O Si O O O Si O O O Si Si O Si Si Si Si O O O O Si O O O Si O Si O O O O Si O O O O O O Si Si O Si O O O O O Si O O O O Si O O Hf O O O O O O O O O O O O O O Hf O Hf O Hf O O Hf O O O O O Hf Hf O Hf O O O O O Hf O Hf Hf Hf O Hf O Hf O Hf O O O O O O Hf Hf Hf O Hf O O O Hf Hf Hf O O O O Hf Hf O O O Na Na O O Na O Na O Nb O O O O Nb O Nb O Nb", "tags": "11100110101111110100100100100100010101110111101110000011010011101010010111211112112221122211221212112121222222211222121212121112221211212112111211111111111111111111", "positions_angstrom": [[1.839, 3.792, 11.116], [5.056, 10.322, 14.706], [0.5, 6.569, 13.832], [1.158, 9.436, 7.352], [10.282, 9.322, 8.158], [7.943, 3.494, 12.012], [3.862, 8.626, 13.067], [3.871, 9.848, 6.666], [10.177, 1.36, 12.954], [7.702, 5.45, 6.618], [3.536, 0.34, 9.502], [5.299, 3.741, 14.709], [1.954, 4.349, 13.761], [7.237, 8.154, 11.578], [9.848, 0.764, 14.433], [8.893, 2.214, 12.434], [6.388, 6.367, 6.418], [1.953, 9.003, 11.485], [8.786, 3.986, 9.011], [4.925, 8.612, 6.496], [10.297, 4.364, 9.372], [4.45, 1.598, 8.988], [5.206, 7.167, 7.179], [10.446, 0.196, 11.851], [5.641, 7.363, 8.744], [8.546, 9.056, 5.578], [5.006, 3.818, 13.048], [4.771, 2.083, 7.474], [7.656, 3.997, 5.883], [1.21, 4.907, 10.041], [1.164, 9.407, 5.74], [3.706, 4.853, 8.074], [9.131, 0.048, 5.981], [4.746, 5.093, 9.388], [3.899, 6.18, 7.139], [7.995, 3.581, 10.371], [9.299, 10.493, 7.611], [5.365, 4.478, 16.116], [3.754, 2.731, 12.738], [8.572, 7.551, 12.341], [9.624, 7.906, 7.698], [0.994, 10.106, 10.798], [3.906, 7.379, 10.715], [5.253, 8.938, 13.884], [4.263, 10.064, 10.757], [0.422, 7.996, 5.332], [2.013, 0.655, 10.031], [6.433, 6.782, 11.093], [5.188, 6.54, 10.075], [3.931, 3.467, 7.243], [6.352, 2.299, 7.342], [4.395, 0.877, 6.431], [0.125, 0.099, 5.274], [2.744, 9.601, 5.481], [7.615, 9.16, 10.453], [3.552, 8.756, 11.471], [9.46, 7.758, 6.062], [0.935, 6.259, 10.771], [7.792, 2.586, 6.689], [8.871, 6.288, 5.842], [6.4, 3.122, 12.408], [8.062, 2.164, 16.334], [8.516, 4.816, 12.714], [8.246, 1.367, 5.699], [5.52, 6.916, 16.286], [8.867, 2.793, 7.9], [1.11, 2.101, 13.007], [2.251, 5.004, 8.773], [7.91, 5.144, 8.223], [2.206, 3.223, 12.593], [3.472, 9.816, 8.254], [0.063, 9.337, 9.72], [1.939, 2.41, 17.982], [2.793, 4.202, 18.205], [1.475, 9.445, 23.723], [8.4, 7.58, 18.028], [0.519, 5.966, 19.986], [8.574, 7.16, 15.239], [2.775, 9.562, 16.357], [6.717, 5.946, 23.725], [3.12, 7.639, 18.244], [0.612, 7.787, 18.055], [1.789, 7.694, 21.906], [9.532, 9.449, 23.673], [9.529, 5.954, 23.68], [8.417, 9.332, 19.992], [0.202, 0.538, 17.522], [5.57, 0.697, 23.294], [4.32, 4.204, 21.713], [8.162, 5.95, 22.203], [5.566, 5.799, 19.394], [4.623, 7.523, 19.589], [4.319, 0.697, 21.708], [7.045, 4.199, 21.91], [8.658, 5.876, 16.881], [7.044, 0.698, 21.909], [5.459, 3.56, 17.431], [4.275, 5.957, 23.671], [8.5, 6.004, 20.14], [3.161, 5.908, 20.085], [5.573, 4.198, 23.297], [4.509, 0.654, 19.643], [7.043, 7.698, 21.912], [4.416, 4.174, 19.551], [1.792, 0.697, 21.906], [9.572, 0.698, 21.719], [9.531, 2.448, 23.674], [6.718, 9.448, 23.726], [1.79, 4.2, 21.9], [2.907, 9.446, 22.189], [4.276, 9.449, 23.663], [9.794, 0.773, 19.597], [1.922, 9.318, 18.379], [0.327, 0.696, 23.3], [9.571, 4.2, 21.72], [5.569, 7.698, 23.298], [3.171, 9.45, 20.057], [0.328, 4.197, 23.301], [2.995, 0.657, 18.236], [0.325, 7.695, 23.304], [0.383, 2.547, 19.269], [1.474, 5.943, 23.724], [8.186, 0.69, 18.351], [1.474, 2.45, 23.717], [9.517, 4.839, 15.22], [3.158, 2.386, 20.019], [7.144, 2.517, 18.258], [2.91, 5.948, 22.192], [8.159, 9.448, 22.202], [4.277, 2.449, 23.662], [9.59, 4.378, 19.6], [6.718, 2.448, 23.721], [5.683, 2.399, 19.676], [5.716, 9.356, 19.662], [8.162, 2.448, 22.2], [9.754, 7.664, 19.639], [2.909, 2.45, 22.187], [6.649, 5.636, 16.183], [8.066, 4.28, 18.121], [9.572, 7.695, 21.72], [5.729, 7.9, 17.535], [1.778, 6.054, 18.406], [7.217, 9.296, 18.251], [4.319, 7.696, 21.71], [5.562, 0.494, 17.658], [8.433, 2.54, 20.031], [9.553, 7.249, 10.175], [6.678, 0.554, 11.195], [3.321, 1.965, 16.142], [4.344, 5.77, 16.326], [1.91, 7.96, 15.039], [8.06, 9.765, 16.308], [2.521, 6.177, 12.377], [5.457, 7.731, 14.921], [0.921, 4.658, 15.341], [0.457, 9.624, 19.787], [10.355, 5.176, 17.775], [6.407, 8.988, 12.771], [1.75, 5.988, 16.238], [9.209, 6.373, 13.698], [0.975, 3.098, 16.315], [4.107, 0.381, 16.312], [4.601, 5.231, 12.535], [9.156, 0.706, 16.243]]}, "structure_after_r2SCAN": {"cell_angstrom": [10.5, 10.5, 29.0], "elements": "O O O O Si Si O Si Si Si Si O O Si O O O O Si O O O Si O O O Si Si O Si Si Si Si O O O O Si O O O Si O Si O O O O Si O O O O O O Si Si O Si O O O O O Si O O O O Si O O Hf O O O O O O O O O O O O O O Hf O Hf O Hf O O Hf O O O O O Hf Hf O Hf O O O O O Hf O Hf Hf Hf O Hf O Hf O Hf O O O O O O Hf Hf Hf O Hf O O O Hf Hf Hf O O O O Hf Hf O O O Na Na O O Na O Na O Nb O O O O Nb O Nb O Nb", "tags": "11100110101111110100100100100100010101110111101110000011010011101010010111211112112221122211221212112121222222211222121212121112221211212112111211111111111111111111", "positions_angstrom": [[1.847, 3.696, 11.006], [5.266, 10.356, 14.517], [0.647, 6.552, 13.693], [1.158, 9.436, 7.352], [10.282, 9.322, 8.158], [8.024, 3.478, 11.968], [3.999, 8.625, 13.001], [3.871, 9.848, 6.666], [10.296, 1.345, 12.86], [7.702, 5.45, 6.618], [3.548, 0.337, 9.491], [5.337, 3.793, 14.511], [2.078, 4.302, 13.603], [7.363, 8.167, 11.382], [9.999, 0.694, 14.306], [9.058, 2.285, 12.411], [6.388, 6.367, 6.418], [2.014, 9.005, 11.496], [8.786, 3.986, 9.011], [4.925, 8.612, 6.496], [10.281, 4.411, 9.362], [4.45, 1.598, 8.988], [5.206, 7.167, 7.179], [10.444, 0.178, 11.747], [5.641, 7.363, 8.744], [8.546, 9.056, 5.578], [5.094, 3.781, 12.853], [4.771, 2.083, 7.474], [7.656, 3.997, 5.883], [1.219, 4.88, 10.032], [1.164, 9.407, 5.74], [3.706, 4.853, 8.074], [9.131, 0.048, 5.981], [4.774, 5.07, 9.35], [3.899, 6.18, 7.139], [8.008, 3.493, 10.328], [9.299, 10.493, 7.611], [5.491, 4.515, 15.914], [3.858, 2.687, 12.552], [8.706, 7.605, 12.164], [9.624, 7.906, 7.698], [1.038, 10.064, 10.763], [3.935, 7.36, 10.688], [5.447, 8.979, 13.696], [4.309, 10.057, 10.714], [0.422, 7.996, 5.332], [2.031, 0.645, 10.016], [6.514, 6.79, 11.027], [5.223, 6.498, 10.075], [3.931, 3.467, 7.243], [6.352, 2.299, 7.342], [4.395, 0.877, 6.431], [0.125, 0.099, 5.274], [2.744, 9.601, 5.481], [7.751, 9.092, 10.191], [3.613, 8.748, 11.429], [9.46, 7.758, 6.062], [0.961, 6.205, 10.815], [7.792, 2.586, 6.689], [8.871, 6.288, 5.842], [6.504, 3.046, 12.347], [8.203, 2.158, 16.109], [8.534, 4.868, 12.567], [8.246, 1.367, 5.699], [5.731, 6.936, 16.04], [8.867, 2.793, 7.9], [1.271, 1.995, 12.914], [2.251, 5.004, 8.773], [7.91, 5.144, 8.223], [2.304, 3.158, 12.463], [3.472, 9.816, 8.254], [0.139, 9.254, 9.699], [2.156, 2.429, 17.748], [3.004, 4.214, 17.948], [1.701, 9.439, 23.464], [8.6, 7.57, 17.794], [0.733, 5.942, 19.715], [8.702, 7.166, 15.021], [2.956, 9.58, 16.113], [6.943, 5.94, 23.467], [3.323, 7.654, 17.999], [0.818, 7.793, 17.806], [2.015, 7.688, 21.647], [9.759, 9.444, 23.414], [9.755, 5.948, 23.421], [8.64, 9.33, 19.741], [0.348, 0.496, 17.303], [5.796, 0.691, 23.035], [4.546, 4.198, 21.454], [8.388, 5.944, 21.945], [5.781, 5.812, 19.144], [4.828, 7.532, 19.341], [4.546, 0.691, 21.449], [7.271, 4.193, 21.651], [8.814, 5.856, 16.653], [7.27, 0.692, 21.651], [5.622, 3.594, 17.222], [4.502, 5.951, 23.412], [8.718, 5.99, 19.878], [3.378, 5.913, 19.825], [5.8, 4.192, 23.038], [4.72, 0.657, 19.389], [7.27, 7.693, 21.653], [4.635, 4.185, 19.299], [2.019, 0.691, 21.647], [9.798, 0.692, 21.461], [9.757, 2.442, 23.416], [6.944, 9.443, 23.467], [2.016, 4.195, 21.641], [3.134, 9.44, 21.931], [4.502, 9.443, 23.404], [10.001, 0.756, 19.345], [2.12, 9.325, 18.138], [0.553, 0.69, 23.042], [9.797, 4.195, 21.462], [5.795, 7.692, 23.039], [3.386, 9.454, 19.804], [0.554, 4.191, 23.042], [3.19, 0.664, 17.994], [0.551, 7.689, 23.045], [0.584, 2.544, 19.019], [1.7, 5.937, 23.465], [8.366, 0.68, 18.12], [1.7, 2.444, 23.458], [9.636, 4.832, 14.993], [3.364, 2.4, 19.756], [7.328, 2.512, 18.024], [3.136, 5.942, 21.934], [8.386, 9.442, 21.943], [4.503, 2.443, 23.403], [9.804, 4.361, 19.342], [6.944, 2.442, 23.462], [5.886, 2.403, 19.452], [5.923, 9.362, 19.422], [8.388, 2.442, 21.941], [9.965, 7.649, 19.385], [3.135, 2.444, 21.929], [6.814, 5.619, 15.942], [8.262, 4.264, 17.88], [9.798, 7.689, 21.461], [5.927, 7.912, 17.29], [2.0, 6.066, 18.146], [7.421, 9.276, 18.018], [4.545, 7.691, 21.451], [5.737, 0.534, 17.425], [8.639, 2.531, 19.777], [9.62, 7.136, 10.0], [6.791, 0.518, 10.828], [3.497, 1.998, 15.904], [4.516, 5.839, 16.108], [2.009, 8.007, 14.83], [8.178, 9.734, 16.086], [2.644, 6.139, 12.317], [5.753, 7.74, 14.669], [1.04, 4.673, 15.171], [0.675, 9.621, 19.561], [10.543, 5.2, 17.494], [6.529, 9.078, 12.514], [1.953, 5.992, 16.003], [9.354, 6.397, 13.492], [1.124, 3.097, 16.118], [4.274, 0.412, 16.09], [4.719, 5.166, 12.227], [9.279, 0.677, 16.077]]}, "run_times": ["melt and quench of 2 cells with the learned potential PET-MAD, 64 runs (164 atoms): 2,143 to 8,063 s each on 4 vCPUs (AMD EPYC, Intel Xeon).", "r²SCAN relaxation, 127 runs (164 atoms): 98 to 1,112 s each on 16 vCPUs (AMD EPYC, Intel Xeon).", "HSE06 single point, 3 runs (164 atoms): 463 to 929 s each on 16 vCPUs (AMD EPYC, Intel Xeon)."]}